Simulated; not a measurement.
{"formula": "NaBr", "space_group": "Fm-3m", "property": "sound speeds, the Debye temperature, and rough estimates of the thermal conductivity", "method": {"name": "Christoffel's equation for sound, starting from the crystal as relaxed in LDA", "program": "dft", "run_in": "LDA", "by_quantity": ["Debye temperature, longitudinal speed of sound, transverse speed of sound: LDA, from the elastic constants"], "in_general": "The elastic constants, from strained cells in the ground state's own method, give the speeds and the Debye temperature. Cahill's model gives the conductivity of a glass, and Slack's formula a rough one for the crystal, with no scattering calculated and the anharmonicity guessed from Poisson's ratio. In our test on 51 measured crystals, with r²SCAN's elastic constants, Slack's was typically off by a factor of 2.6, either way. The ground state's own program gives the stresses. Our own scripts fit the elastic constants to them, and apply the published formulas."}, "structure": {"cell": {"a": 5.783}, "sites": [["Na", "4a", 0, 0, 0], ["Br", "4b", 0.5, 0.5, 0.5]], "relaxed_in": "LDA", "starting_structure": "a measured one from the Crystallography Open Database"}, "values": {"longitudinal_sound_speed_of_a_polycrystal_in_km/s": 3.59, "shear_sound_speed_of_a_polycrystal_in_km/s": 2.01, "Debye_mean_of_the_sound_speeds_in_km/s": 2.2, "highest_sound_speed_in_any_direction_in_km/s": 4.04, "lowest_sound_speed_in_any_direction_in_km/s": 1.7, "acoustic_impedance_of_a_polycrystal_in_MRayl": 12.7, "Debye_temperature_from_the_elastic_constants_in_K": 226, "least_lattice_thermal_conductivity_at_300_K_by_Cahill's_model_in_W/(m_K)": 0.49, "lattice_thermal_conductivity_at_300_K_by_Slack's_formula_in_W/(m_K)": 4.4}, "notes_on_the_results": {"notes": ["Sound, from the elastic constants by the DFT code's LDA: in a polycrystal 3.59 km/s lengthwise and 2.01 in shear, from a bulk modulus of 26.6 GPa, a shear modulus of 14.3 GPa and a density of 3.53 g/cm³. Its acoustic impedance is 12.7 MRayl.", "The three waves' speeds in km/s are 4.04, 1.70 and 1.70 along a. Over all directions they range from 1.70 to 4.04.", "Debye temperature: 226 K, from a mean speed of 2.20 km/s, which is over the single crystal's directions and weights the slowest waves most.", "Cahill's model gives 0.49 W/(m K) at 300 K for the conductivity that its lattice would have as a glass, which is roughly the least that it could have.", "Slack's formula gives 4.4 W/(m K) at 300 K, for 2 atoms in the primitive cell and a Grüneisen parameter of 1.62, which is only guessed from Poisson's ratio, 0.27. No scattering of phonons was calculated."]}, "run_times": {"this_calculation": ["LDA relaxation in a fixed cell for the elastic constants, 2 runs (2 atoms, 7×7×7 k-mesh, 1 step): 1 s each on 4 vCPUs (Intel Xeon)."]}}